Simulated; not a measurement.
{"formula": "LiMgVO4", "space_group": "Cmcm", "property": "relaxed structure and ground state", "method": {"name": "B3LYP", "program": "dft", "in_general": "The crystal is relaxed with density functional theory in a plane-wave PAW code, using B3LYP, a hybrid functional that was fitted to molecules, with a fifth of exact exchange, with spin. DFT starts from a learned potential's guess (PET-MAD or PET-OMat) where that lies near the starting structure, and from the starting structure too where the guess goes far. A few collinear magnetic orders are tried wherever a moment survives, and the relaxation keeps the starting symmetry unless such an order lowers it. All this is at 0 K, for perfectly ordered crystals, without zero-point energy, spin–orbit coupling, a Hubbard U or long-range dispersion forces. Here r²SCAN relaxes each crystal first and searches its magnetic orders. B3LYP then relaxes it again on a coarser k-mesh, and its energy is corrected to the usual mesh by the change that r²SCAN shows between the two. In HSE06, where we tested it, that leaves an error of about 2 meV per atom in an insulator, and up to 20 in a metal. Where both functionals give a crystal no moments and a gap of over 0.15 eV, and r²SCAN shows that the coarser mesh displaces its structure, that is corrected in the same way."}, "values": {"volume_Å3_per_atom": 10.91, "density_g_per_cm3": 3.18, "band_gap_eV": 5.42, "least_direct_gap_eV": 5.56, "magnetic_order": "none"}, "structure": {"cell": {"a": 5.673, "b": 8.624, "c": 6.242}, "sites": [["Li", "4c", 0, 0.3382, 0.25], ["Mg", "4a", 0, 0, 0], ["V", "4c", 0, 0.6457, 0.25], ["O", "8f", 0, 0.2417, 0.5311], ["O", "8g", 0.2435, 0.5213, 0.25]], "relaxed_in": "B3LYP", "starting_structure": "a measured one from the Crystallography Open Database", "before_relaxation": {"space_group": "Cmcm", "cell": {"a": 5.628, "b": 8.612, "c": 6.238}, "sites": [["Li", "4c", 0, 0.3359, 0.25], ["Mg", "4a", 0, 0, 0], ["V", "4c", 0, 0.649, 0.25], ["O", "8f", 0, 0.2416, 0.5314], ["O", "8g", 0.2474, 0.5191, 0.25]]}}, "measured": ["Measured at 293 K: a = 5.628 Å, b = 8.612 Å and c = 6.238 Å (European Journal of Solid State and Inorganic Chemistry 25, 609, 1988; COD 4030193). The relaxed volume is 1.0% larger. In the measured cell, the relaxed fractional coordinates put every atom within 0.03 Å of its measured place."], "notes_on_the_results": {"notes": ["Relaxed LiMgVO₄: space group Cmcm, 14 atoms in the primitive cell, 10.91 Å³ per atom, 3.18 g/cm³", "Neighbours: Li has 4 O (2 at 1.94 and 2 at 2.10 Å) [LiO₄, with angles of 82, 109 and 129°]. Mg has 6 O (2 at 2.09 and 4 at 2.14 Å) [MgO₆ octahedron, angles 86 to 94°]. V has 4 O (2 at 1.68 and 2 at 1.75 Å) [VO₄ tetrahedron, angles 104 to 111°]. O1 has 1 V at 1.68 Å, 1 Li at 1.94 Å and 1 Mg at 2.09 Å. O2 has 1 V at 1.75 Å, 1 Li at 2.10 Å and 2 Mg at 2.14 Å. The shortest Li–V distance is 2.65 Å, Mg–Mg 3.12 Å, Li–Mg 3.31 Å and Mg–V 3.43 Å.", "Formation energy: −2.810 eV per atom, from bcc Li (space group Im-3m), hcp Mg (space group P6_3/mmc), bcc V (space group Im-3m) and O₂ molecules.", "Magnetism: no moments.", "r²SCAN had relaxed the crystal to 10.70 Å³ per atom.", "Band gap (B3LYP): 5.42 eV, indirect, from the zone-boundary point k = (0, 1, 0) to Γ. The least direct gap is 5.56 eV, at the zone-boundary point k = (0, 1, 0). On this structure r²SCAN's gap is 3.88 eV, and its least direct gap is 4.04 eV. Here k is in the reciprocal axes of the conventional cell."]}, "run_times": {"this_calculation": ["r²SCAN single point, 4 runs (14 atoms): from 4 s (3×3×3 k-mesh) to 11 s (288 k-points) on 4 vCPUs (AMD EPYC), summing to 31 s.", "r²SCAN relaxation (14 atoms, 60 k-points, 6 steps): 10 s on 4 vCPUs (AMD EPYC).", "B3LYP relaxation (14 atoms, 3×3×3 k-mesh, 6 steps): 20 s on 16 vCPUs (AMD EPYC).", "r²SCAN single point with band energies, 2 runs (14 atoms, 60 k-points): 5 s (bands at 8 k-points) and 9 s (bands at 92 k-points) on 4 vCPUs (AMD EPYC).", "B3LYP single point with band energies (14 atoms, 45 k-points, bands at 1 k-point): 10 s on 16 vCPUs (AMD EPYC).", "Together these used 12 vCPU-minutes."]}}